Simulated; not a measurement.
{"formula": "HfSiO4", "space_group": "I4_1/amd", "property": "relaxed structure and formation energy", "method": {"name": "r²SCAN", "program": "dft", "known_error": "On oxides and halides in our tests, it missed measured formation enthalpies by 0.07 eV per atom and volumes by 1% on average. Its competing phases and elements may have used one too. Put on one zero, their energies agreed within 0.13 meV per atom in nine of ten, but about one magnetic run in fifty ended in another state."}, "notes": ["A learned potential took the relaxation's first steps, and DFT finished it. No distortion of lower symmetry was looked for, except any that an order of spins or orbitals brings, so the crystal may be unstable against one.", "The values with spin–orbit coupling rest on a further run, with no atom moved. All the others leave it out.", "The hull is built from a list of measured and predicted phases of these elements, in the same method. Most of those were relaxed by a learned potential and then loosely by DFT, which in a few left the potential's cell as it was.", "In our tests the cohesive energies of 22 transition metals missed by 0.4 eV per atom on average, and a compound carries its elements' errors in proportion.", "The formation energy is relative to hcp Hf, diamond Si and O₂ molecules.", "The gap in r²SCAN is typically 20 to 30% too narrow, by our tests."], "structure": {"origin_choice": 2, "cell": {"a": 6.582, "c": 5.971}, "sites": [["Hf", "4a", 0, 0.75, 0.125], ["Si", "4b", 0, 0.25, 0.375], ["O", "16h", 0, 0.0654, 0.1949]], "relaxed_in": "r²SCAN", "before_relaxation": {"source": "a measured one from the Crystallography Open Database", "space_group": "I4_1/amd", "origin_choice": 2, "cell": {"a": 6.573, "c": 5.963}, "sites": [["Hf", "4a", 0, 0.75, 0.125], ["Si", "4b", 0, 0.25, 0.375], ["O", "16h", 0, 0.0655, 0.1948]]}}, "values": {"formation_energy_eV_per_atom": -3.451, "energy_above_hull_meV_per_atom": 0, "cohesive_energy_eV_per_atom": 7.18, "band_gap_eV": 6.0, "gap_is_direct": false, "least_direct_gap_eV": 6.36, "density_g_per_cm3": 6.95, "volume_Å3_per_atom": 10.78, "magnetic_order": "none", "formation_energy_with_spin_orbit_eV_per_atom": -3.448, "band_gap_with_spin_orbit_eV": 5.99, "least_direct_gap_with_spin_orbit_eV": 6.35, "dimensions_of_bonding": 3, "is_polar": false, "nearest_neighbours_Å": {"Si–O": 1.62, "Hf–O": 2.12}, "neighbours": {"Hf": "8 O (4 at 2.12 and 4 at 2.26 Å)", "Si": "4 O at 1.62 Å [SiO₄ tetrahedron, angles 97 to 116°]", "O": "1 Si at 1.62 Å and 2 Hf at 2.12 and 2.26 Å"}, "shortest_distances_of_other_pairs_Å": {"Hf–Si": 2.99, "Hf–Hf": 3.61, "Si–Si": 3.61}, "lowest_mixture_of_other_formulas": [{"formula": "HfO2", "space_group": "P2_1/c", "share_of_atoms": 0.5, "formation_energy_eV_per_atom": -3.802, "structure_is_from": "the Materials Project"}, {"formula": "SiO2", "space_group": "P3_221", "share_of_atoms": 0.5, "formation_energy_eV_per_atom": -3.021, "structure_is_from": "the Materials Project"}], "energy_above_that_mixture_meV_per_atom": -40}, "measured": ["Measured at an unlisted temperature: a = 6.573 Å and c = 5.963 Å (Speer and Cooper, American Mineralogist 67, 804, 1982; COD 9000852). The relaxed volume is 0.4% larger. In the measured cell, the relaxed fractional coordinates put every atom within 0.01 Å of its measured place.", "The measured enthalpy of formation is −3.542 eV per atom, at 298 K, taken here to be of the form with space group I4_1/amd (quoted by Strzelecki et al., Inorganic Chemistry, 2020).", "The measured linear thermal expansion is 2.77 × 10⁻⁶/K, at 298 K, by x-ray diffraction (Ding et al., Materialia, 2020).", "The measured linear thermal expansion is 4.9 × 10⁻⁶/K, along c, from 293 to 793 K (quoted by Strzelecki et al., Inorganic Chemistry, 2021). Expansion usually quickens as a crystal warms, so a value that takes in higher temperatures tends to lie above the one at 300 K.", "The measured linear thermal expansion is 3 × 10⁻⁶/K, in the basal plane, from 293 to 793 K (quoted by Strzelecki et al., Inorganic Chemistry, 2021). Expansion usually quickens as a crystal warms, so a value that takes in higher temperatures tends to lie above the one at 300 K.", "The measured highest Raman-active phonon that isn't an LO mode is 1022 cm⁻¹, at room temperature, by Raman spectroscopy, on a powder (Manoun et al., American Mineralogist, 2006).", "A measured enthalpy of formation is usually for about 298 K, and from the elements in their standard states. It includes zero-point motion and the heat that the compound and its elements take up from 0 K, which a calculated formation energy leaves out.", "Measured on HfSiO4 (amorphous): band gap 6.0 eV.", "Measured: density 6.97 g/cm³ (zircon type (hafnon), synthetic).", "Measured: density 7 g/cm³ (hafnon, zircon type).", "Measured: density 7 g/cm³ (tetragonal, 298 K).", "Measured: formation enthalpy -2050.6 kJ/mol, or -3.5422 eV/atom (hafnon (zircon structure), 298 K, drop solution calorimetry).", "Measured: formation enthalpy -2050.6 kJ/mol (hafnon (zircon structure), 298 K, drop solution calorimetry).", "Measured: volume 10.73 Å³/atom (diffraction)."], "notes_on_the_results": {"notes": ["Through its 8 O, Hf shares edges with 4 Hf and 2 Si, and corners with 4 Si. Through its 4 O, Si shares edges with 2 Hf, and corners with 4 Hf.", "Learned potentials relaxed some other structures of this formula and put them higher, and DFT didn't calculate them. The nearest is in space group I4_1/a, and is estimated to lie about 75 meV per atom higher.", "The relaxed crystal is itself among the listed phases, one from the Materials Project, and the Materials Project or the COD lists a sample in its space group.", "No moments survive from a start with parallel spins.", "The band gap is indirect, from Γ to a point near k = (0.53, 0.43, 0.47). The least direct gap lies at a point near k = (0.3, 0.3, 0.37). Here k is in the reciprocal axes of the conventional cell."]}, "run_times": {"relaxation_and_ground_state": ["r²SCAN single point, 3 runs (12 atoms): from 5 s (45 k-points) to 9 s (7×7×7 k-mesh) on 4 vCPUs, summing to 20 s.", "r²SCAN relaxation (12 atoms, 4×4×4 k-mesh, 5 steps): 8 s on 4 vCPUs (Intel Xeon 6975P-C).", "r²SCAN single point with band energies, 4 runs (12 atoms, 4×4×4 k-mesh): from 4 s (bands at 10 k-points) to 13 s (bands at 60 k-points) on 4 vCPUs, summing to 29 s.", "r²SCAN+SOC single point with band energies (12 atoms, 45 k-points, bands at 11 k-points): 11 s on 4 vCPUs (Intel Xeon 6975P-C).", "Together these used 4.5 vCPU-minutes."]}}